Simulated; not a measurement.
{"formula": "C10H14NO5P", "space_group": "P2_1", "property": "electric field gradients and quadrupole couplings", "method": {"name": "r²SCAN+rVV10", "program": "dft", "known_error": "In our tests on 74 crystals, 83 quadrupole couplings of various elements lay typically 10% from the measured ones, and within 25% four times in five, though small ones can be far off."}, "notes": ["The gradients are for atoms at rest. Vzz is the tensor's principal value of largest size. A coupling is the size of eQVzz/h, for the isotope's tabulated quadrupole moment Q (Stone, IAEA, INDC(NDS)-0833, 2021). A site's number counts its element's sites in the structure's order.", "Our tests had no ²H, and no ¹⁴N in a molecule. Where water or a CH₃, NH₃ or NH₄ group turns, a measured coupling is an average, and can be far smaller.", "The remaining notes are on the crystal's structure and ground state.", "In a crystal of molecules, the gap in r²SCAN+rVV10 was typically 35 to 45% narrower than by G₀W₀ in our tests."], "caution": "Some of these results are doubtful; see the notes after them.", "values": {"sites": {"C1": {"Vzz_1e21_V_per_m2": 2.83, "asymmetry": 0.26}, "C2": {"Vzz_1e21_V_per_m2": 2.56, "asymmetry": 0.46}, "C3": {"Vzz_1e21_V_per_m2": 2.76, "asymmetry": 0.32}, "C4": {"Vzz_1e21_V_per_m2": 2.92, "asymmetry": 0.12}, "C5": {"Vzz_1e21_V_per_m2": -2.22, "asymmetry": 0.93}, "C6": {"Vzz_1e21_V_per_m2": 2.97, "asymmetry": 0.1}, "C7": {"Vzz_1e21_V_per_m2": 1.29, "asymmetry": 0.17}, "C8": {"Vzz_1e21_V_per_m2": 4.79, "asymmetry": 0.19}, "C9": {"Vzz_1e21_V_per_m2": 2.94, "asymmetry": 0.15}, "C10": {"Vzz_1e21_V_per_m2": 2.98, "asymmetry": 0.17}, "H1": {"Vzz_1e21_V_per_m2": 2.89, "asymmetry": 0.08, "isotope": "2H", "quadrupole_coupling_size_MHz": 0.2, "highest_NQR_line_MHz": 0.154}, "H2": {"Vzz_1e21_V_per_m2": 2.86, "asymmetry": 0.06, "isotope": "2H", "quadrupole_coupling_size_MHz": 0.197, "highest_NQR_line_MHz": 0.151}, "H3": {"Vzz_1e21_V_per_m2": 2.77, "asymmetry": 0.03, "isotope": "2H", "quadrupole_coupling_size_MHz": 0.191, "highest_NQR_line_MHz": 0.145}, "H4": {"Vzz_1e21_V_per_m2": 2.84, "asymmetry": 0.05, "isotope": "2H", "quadrupole_coupling_size_MHz": 0.196, "highest_NQR_line_MHz": 0.15}, "H5": {"Vzz_1e21_V_per_m2": 2.47, "asymmetry": 0.1, "isotope": "2H", "quadrupole_coupling_size_MHz": 0.171, "highest_NQR_line_MHz": 0.133}, "H6": {"Vzz_1e21_V_per_m2": 2.66, "asymmetry": 0.05, "isotope": "2H", "quadrupole_coupling_size_MHz": 0.184, "highest_NQR_line_MHz": 0.14}, "H7": {"Vzz_1e21_V_per_m2": 2.77, "asymmetry": 0.03, "isotope": "2H", "quadrupole_coupling_size_MHz": 0.192, "highest_NQR_line_MHz": 0.145}, "H8": {"Vzz_1e21_V_per_m2": 3.1, "asymmetry": 0.21, "isotope": "2H", "quadrupole_coupling_size_MHz": 0.214, "highest_NQR_line_MHz": 0.172}, "H9": {"Vzz_1e21_V_per_m2": 2.61, "asymmetry": 0.07, "isotope": "2H", "quadrupole_coupling_size_MHz": 0.18, "highest_NQR_line_MHz": 0.139}, "H10": {"Vzz_1e21_V_per_m2": 2.72, "asymmetry": 0.07, "isotope": "2H", "quadrupole_coupling_size_MHz": 0.188, "highest_NQR_line_MHz": 0.144}, "H11": {"Vzz_1e21_V_per_m2": 2.89, "asymmetry": 0.05, "isotope": "2H", "quadrupole_coupling_size_MHz": 0.2, "highest_NQR_line_MHz": 0.152}, "H12": {"Vzz_1e21_V_per_m2": 2.86, "asymmetry": 0.07, "isotope": "2H", "quadrupole_coupling_size_MHz": 0.198, "highest_NQR_line_MHz": 0.152}, "H13": {"Vzz_1e21_V_per_m2": 2.93, "asymmetry": 0.06, "isotope": "2H", "quadrupole_coupling_size_MHz": 0.203, "highest_NQR_line_MHz": 0.155}, "H14": {"Vzz_1e21_V_per_m2": 2.82, "asymmetry": 0.08, "isotope": "2H", "quadrupole_coupling_size_MHz": 0.195, "highest_NQR_line_MHz": 0.15}, "P": {"Vzz_1e21_V_per_m2": -3.91, "asymmetry": 0.89}, "O1": {"Vzz_1e21_V_per_m2": 16.6, "asymmetry": 0.6, "isotope": "17O", "quadrupole_coupling_size_MHz": 10.3, "highest_NQR_line_MHz": 2.9}, "O2": {"Vzz_1e21_V_per_m2": 8.39, "asymmetry": 0.33, "isotope": "17O", "quadrupole_coupling_size_MHz": 5.19, "highest_NQR_line_MHz": 1.53}, "O3": {"Vzz_1e21_V_per_m2": 11.7, "asymmetry": 0.62, "isotope": "17O", "quadrupole_coupling_size_MHz": 7.22, "highest_NQR_line_MHz": 2.03}, "O4": {"Vzz_1e21_V_per_m2": 12.2, "asymmetry": 0.66, "isotope": "17O", "quadrupole_coupling_size_MHz": 7.56, "highest_NQR_line_MHz": 2.12}, "O5": {"Vzz_1e21_V_per_m2": -12.9, "asymmetry": 0.61, "isotope": "17O", "quadrupole_coupling_size_MHz": 8.01, "highest_NQR_line_MHz": 2.26}, "N": {"Vzz_1e21_V_per_m2": -8.92, "asymmetry": 0.35, "Vzz_axis": "at 89° to the line to its nearest atom, an H", "isotope": "14N", "quadrupole_coupling_size_MHz": 4.41, "highest_NQR_line_MHz": 3.69}}}, "structure": {"cell": {"a": 4.792, "b": 5.177, "c": 22.731, "beta": 94.37}, "sites": [["C", "2a", 0.0423, -0.0528, 0.0928], ["C", "2a", 0.0031, 0.8812, 0.151], ["C", "2a", 0.0285, 0.634, 0.3493], ["C", "2a", 0.1172, 0.3313, 0.9535], ["C", "2a", 0.1268, 0.3239, 0.2724], ["C", "2a", 0.2009, 0.1989, 0.8377], ["C", "2a", 0.2065, 0.3261, 0.6438], ["C", "2a", 0.1816, 0, 0.2007], ["C", "2a", 0.3195, 0.1496, 0.9421], ["C", "2a", 0.3617, 0.0845, 0.884], ["H", "2a", 0.2021, 0.0874, 0.0838], ["H", "2a", 0.0815, 0.3828, 0.9986], ["H", "2a", 0.1341, 0.4805, 0.6139], ["H", "2a", 0.2351, 0.147, 0.7926], ["H", "2a", 0.1935, 0.7621, 0.4949], ["H", "2a", 0.2119, 0.7326, 0.3343], ["H", "2a", 0.2759, 0.4096, 0.6865], ["H", "2a", 0.262, 0.8871, 0.6997], ["H", "2a", 0.2907, 0.8521, 0.2282], ["H", "2a", 0.3378, 0.1304, 0.1849], ["H", "2a", 0.3832, 0.2335, 0.6251], ["H", "2a", 0.4442, 0.0594, 0.9783], ["H", "2a", 0.5211, 0.9451, 0.8746], ["H", "2a", 0.5571, 0.318, 0.4202], ["P", "2a", 0.1344, 0.4842, 0.4201], ["O", "2a", 0.0003, 0.1416, 0.2375], ["O", "2a", 0.1177, 0.8644, 0.5553], ["O", "2a", 0.2856, 0.6934, 0.4596], ["O", "2a", 0.3581, 0.2762, 0.4076], ["O", "2a", 0.3741, 0.3832, 0.2715], ["N", "2a", 0.0555, 0.9339, 0.693]], "relaxed_in": "r²SCAN+rVV10", "starting_structure": "a measured one from the Crystallography Open Database"}, "ground_state": {"method": "r²SCAN+rVV10", "program": "dft", "energy_above_hull_meV_per_atom": 168, "magnetic_order": "none"}, "notes_on_the_results": {"notes": ["By Löwdin's projections, N's p orbital along the axis of Vzz holds 1.65 electrons, and the two across it 1.23 each on average. These counts move charge from anions to cations, so they compare only between sites with like neighbours, and to about 0.03 electron. In our tests such counts followed large changes of a gradient, but not always those of about 10%.", "Where the asymmetry is near 1, Vzz's sign and axis say little.", "The remaining notes are on the crystal's structure and ground state.", "Its volume ends 8% smaller and its cell's b ends 6% shorter than in the measured structure from which it began. The calculation leaves out thermal and zero-point expansion."]}, "run_times": {"this_property": ["r²SCAN+rVV10 single point with electric field gradients (62 atoms, 84 k-points): 26 s on 16 vCPUs (AMD EPYC).", "r²SCAN+rVV10 single point (62 atoms, 84 k-points): 60 s on 16 vCPUs (Intel Xeon).", "Together these used 23 vCPU-minutes."]}}